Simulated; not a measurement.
{"formula": "CaY2IrO6", "space_group": "P2_1/c", "property": "band gap and magnetic moments under pressure", "method": {"name": "r²SCAN, from cells of slightly less and more volume with the shape and atoms relaxed, at 0 K", "program": "dft", "known_error": "In our tests of r²SCAN on nine mostly stiff crystals without moments, the gap's dE/d ln V was on average 1.0 eV from the measured one and its dE/dP 7 meV per GPa, though a soft crystal's error per GPa can be many times that, and those tests say nothing of a magnet's slopes."}, "notes": ["The values leave out spin–orbit coupling.", "The remaining notes are on the crystal's structure and ground state.", "The ground state's band edges weren't searched for again with spin–orbit coupling, so its gap with that may be too wide. The ground state's two gaps alone don't show whether spin–orbit coupling has inverted the bands.", "With spin–orbit coupling a gap in r²SCAN is usually too narrow, unless the bands are inverted, so it needn't be nearer the real one than the gap without.", "The magnetic orders were compared without spin–orbit coupling, which is strong on Ir, and can change which is lowest.", "r²SCAN can choose the wrong magnetic order, or give one to a crystal that really has none."], "caution": "The crystal's structure or ground state is in some doubt; see the notes after the results.", "values": {"gap_slope_with_pressure_meV_per_GPa": null, "gap_slope_with_log_volume_eV": null, "least_direct_gap_slope_with_log_volume_eV": null, "log_moment_slope_with_log_volume": null, "hydrostatic_bulk_modulus_GPa": null}, "structure": {"cell": {"a": 5.459, "b": 5.807, "c": 9.692, "beta": 124.71}, "sites": [["Y", "4e", 0.2271, 0.0668, 0.7453], ["Ca", "2a", 0, 0, 0], ["Ir", "2d", 0.5, 0, 0.5], ["O", "4e", 0.1382, 0.1735, 0.4419], ["O", "4e", 0.259, 0.7077, 0.4232], ["O", "4e", 0.4094, 0.0745, 0.2667]], "relaxed_in": "r²SCAN", "starting_structure": "a guess, made by putting other elements into a known structure and scaling its cell"}, "ground_state": {"method": "r²SCAN", "program": "dft", "energy_above_hull_meV_per_atom": 95, "band_gap_eV": 0.28, "band_gap_with_spin_orbit_eV": 0.16, "magnetic_order": "antiferromagnetic", "kind_of_order_is_decided_in_this_method": false}, "notes_on_the_results": {"notes": ["Under pressure the cell's shape doesn't follow smoothly, so the numbers that follow may be far off, and don't count as results. With 1% less and more volume (steps of 0.01 in ln V), and the shape and atoms relaxed, in the same magnetic order, the pressure changes by +1.47 and −1.47 GPa, which is a bulk modulus of 147 GPa. Each 1% of volume changes a by 0.28%, b by 0.08% and c by 0.54%, and the angles too. The r²SCAN gap changes by −10 meV when squeezed and by −29 meV when stretched. Those make no single slope. The squeezed side alone gives a dE/d ln V of 0.97 eV and the stretched side −2.90, and neither counts as a result. The least direct gap changes by −21 meV when squeezed and by −18 meV when stretched. Those make no single slope. The squeezed side alone gives a dE/d ln V of 2.11 eV and the stretched side −1.84, and neither counts as a result. The integral of the spin density's size, which is 0.11 μB per atom, changes by −0.23% when squeezed and by +0.10% when stretched, so d ln m/d ln V is 0.16.", "The remaining notes are on the crystal's structure and ground state.", "The crystal's relaxation moved far from the starting structure.", "The magnetic order is undecided, since the lowest states are too close to rank with confidence.", "The gap depends on the order: in r²SCAN and on the same k-points, another state, with a net moment of 1.0 μB per formula unit, has a gap that is 0.19 eV narrower.", "Without a U, the gap in r²SCAN of a compound with moments on an open d shell can be several times too narrow.", "Spin–orbit coupling takes the ground state's largest spin moment from 0.48 to 0.17 μB."]}, "run_times": {"this_property": ["r²SCAN relaxation in a fixed cell, 11 runs (40 atoms, 90 k-points, spin-polarised): from 1.8 min (5 steps) to 5.4 min (12 steps) on 16 vCPUs (AMD EPYC), summing to 44 min.", "r²SCAN single point with band energies, 3 runs (40 atoms, 90 k-points, spin-polarised): from 2.4 min (bands at 145 k-points) to 3.4 min (bands at 175 k-points) on 16 vCPUs (AMD EPYC), summing to 8.4 min.", "Together these used 14 vCPU-hours."]}}